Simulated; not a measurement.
{"formula": "CsMnMoCl6", "space_group": "P312", "property": "band gap", "method": {"name": "HSE06, without phonons or spin–orbit coupling", "program": "dft", "known_error": "In our tests on 44 magnetic insulators of 3d metals, HSE06 missed the measured gap, mostly an edge of absorption, by 0.7 eV on average, and was usually too wide."}, "notes": ["The least direct gap is taken within one spin.", "HSE06's band edges were sought on its k-mesh, at points where the ground state's bands lie at or near their edges, and where its own levels pointed to a narrower gap. So a place that symmetry doesn't fix is usually taken from those bands, and is only rough.", "Excitations within a partly filled d shell can absorb light far below this gap.", "An atomic sphere holds only a third to three quarters of a 4d or 5d ion's spin.", "Coordinates of k are in the reciprocal axes of the conventional cell.", "The remaining notes are on the crystal's structure and ground state.", "r²SCAN+U+rVV10 can choose the wrong magnetic order, or give one to a crystal that really has none."], "caution": "The crystal's structure or ground state is in some doubt; see the notes after the results.", "structure": {"cell": {"a": 6.462, "c": 7.814}, "sites": [["Cs", "1a", 0, 0, 0], ["Mn", "1d", "1/3", "2/3", 0.5], ["Mo", "1f", "2/3", "1/3", 0.5], ["Cl", "6l", 0.3671, 0.0077, 0.6821]], "relaxed_in": "r²SCAN+U+rVV10 (U = 1.7 eV on Mn and 2.7 eV on Mo)", "starting_structure": "a calculated one from the Alexandria database"}, "values": {"band_gap_eV": 3.65, "gap_type": "between opposite spins", "valence_top_at": "M", "conduction_bottom_at": "near k = (0.33, 0.33, 0.33)", "least_direct_gap_eV": 4.08, "least_direct_gap_at": "near k = (0.67, −0.33, 0.25)", "sizes_of_the_largest_moments_within_atomic_spheres_μB": {"Mn": 4.51, "Mo": 2.13}}, "ground_state": {"method": "r²SCAN+U+rVV10", "program": "dft", "energy_above_hull_meV_per_atom": 30, "band_gap_eV": 3.67, "magnetic_order": "ferromagnetic", "kind_of_order_is_decided_in_this_method": false}, "notes_on_the_results": {"notes": ["The valence top is in the majority spin, and the conduction bottom in the other.", "The remaining notes are on the crystal's structure and ground state.", "The magnetic order is undecided, since the lowest states are too close to rank with confidence.", "The gap depends on the order: in r²SCAN+U+rVV10 and on the same k-points, another state, with opposed spins and no net moment, has a gap that is 0.05 eV wider.", "The gap in r²SCAN+U+rVV10 may be too narrow, but a U on Mo or W can also open a gap in a crystal that is really a metal."]}, "run_times": {"this_property": ["HSE06 single point with band energies (9 atoms, 3×3×3 k-mesh, bands at 6 k-points, spin-polarised): 49 s on 16 vCPUs (Intel Xeon).", "PBEsol+U single point (9 atoms, 12 k-points, spin-polarised): 8 s on 4 vCPUs (Intel Xeon).", "HSE06 single point (9 atoms, 3×3×3 k-mesh, spin-polarised): 26 s on 16 vCPUs (Intel Xeon).", "Together these used 21 vCPU-minutes."]}}